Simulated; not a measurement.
{"property": "capture of carriers at a defect's level", "host": "α-Al₂O₃", "formula": "Al2O3", "space_group": "R-3c", "defect": "Os on a site of Al", "symbol": "Os_Al", "level": "(+2/+1)", "series": ["Capture at the levels of Os_Al in α-Al₂O₃", "Capture at the (+2/+1) level of Os_Al in α-Al₂O₃, alone and with a neighbouring defect", "Capture at the (+2/+1) level of defects on a site of Al in α-Al₂O₃", "Capture at the (+2/+1) level of Os on a cation's site, in several hosts"], "method": "Every value is calculated by DFT, and not measured, in our plane-wave PAW DFT code. Each is under its method's name: the screened hybrid HSE06; DD-r²SCAN, which is r²SCAN with a share of 1/ε∞ = 0.322 of unscreened exact exchange; the middle-range hybrid HISS; or plain r²SCAN, whose gap is too narrow. The cell has 190 sites, on r²SCAN's lattice, with one mean-value k-point and smooth cutoffs centred on 510 eV (HSE06 and HISS) and 540 eV (DD-r²SCAN and r²SCAN). Each charge's start came from a search of many sites, shapes and spins in r²SCAN and HSE06. HSE06 relaxed those starts. To find two states that a downhill path joins, one charge's structure is then given the other charge and relaxed. Each method relaxed both states at those spins, and followed each along the line through the minima, with closed shells kept unpolarised. Lower electronic states were searched for at both minima's structures, and not at the other points. The points take a looser SCF tolerance than the default, which moved a test's energy by under 0.2 meV. Where the carrier leaves its orbital on the defect, the difference of the two curves is extended as a straight line. Levels have Kumagai and Oba's correction (Phys. Rev. B 89, 195205), and count from that method's own band edges. The ions beyond the cell are added, as a second vibration that a point charge displaces, to the relaxation energies, Huang–Rhys factors, light, barriers and cross-sections. Cross-sections follow Alkauskas, Yan and Van de Walle (Phys. Rev. B 90, 075202), on each method's anharmonic curves. All take HSE06's electron–phonon coupling with the bands within 26 meV of the edge, uncorrected for the cell's charge, and a point charge's Sommerfeld factor at HSE06's harmonic mean mass. That analysis is by our own code. There is no spin–orbit coupling, dispersion term, vibrational entropy or narrowing of the gap by vibrations.", "lab_check": {"result": "This kind missed most of the marks that were set before it was compared with measurements. Only its levels passed. The figures are HSE06's, mostly for Si, Ge and GaN, and no gate oxide or silicon nitride was checked.", "levels": "Passed in HSE06 and DD-r²SCAN, and missed in the other two. 55 of 57 were found, and missed by 0.13 eV on average (10% of the gap), and by up to 0.67. DD-r²SCAN's missed by 0.13, HISS's by 0.18 and r²SCAN's by 0.28. Differences within a host missed by 0.14 eV, which is 90% of their mean size, though those over 0.2 eV had the right sign in 93% of pairs. The only three in oxides (Ga₂O₃ and ZnO) were all about 0.4 eV too shallow (34 to 71% of their depth). HSE06's gaps of GaN and AlN are 8% too narrow, and the other hybrids' 5 to 16% too wide. Oxides' gaps may be further off.", "relaxation_energies": "Missed. 20 were too large by 0.17 eV on average (53% of the measured mean), as an offset and not a factor, and the other hybrids' were larger still. In GaN about 0.07 eV of that comes from how the measured ones are defined. Changes within a host were good to 28%, and those over 0.1 eV had the right sign in 96% of pairs. Ten phonon energies were 37% too low, largely as they leave out the ions beyond the cell.", "light": "Missed. All 16 energies were too low, by 0.45 eV on average (17%; DD-r²SCAN's missed by 12% and HISS's by 11%) and by up to 1.3 in ZnO, though changes over 0.2 eV within a host all had the right sign. Ten widths in GaN were within 11% on average, but their order was unreliable.", "cross_sections": "Missed badly. 30 of 44 got a value. The 16 that release under three times their relaxation energy were off by a median factor of 10, and by up to 10⁵. The other 14 were off by a median factor of about 6,000, and by up to 10¹⁰ or more, nearly all too low, as were all 7 at attractive centres.", "barriers": "Missed. The cross-sections' own had a value for only 11, which missed by 0.02 eV on average, or as much as their size. Of the 16 classical barriers on the curves, 8 were under 0.1 eV, and the rest were 0.12 to 2.3 eV. So a high barrier or a small cross-section here doesn't show that the real capture is slow."}, "known_error": "A random sample, of 69 levels of 25 defects, was repeated in HSE06 in a cell about twice as large, at one k-point. In gaps over 2 eV the levels moved by 0.3% of the gap on average, the relaxation energies by 1.5% of their mean and the barriers by 5% of theirs. In narrower gaps those were 1.3%, 7% and 27%, the last mostly in a few cases. Cross-sections typically moved under twofold, but at worst by over 10⁵ (in Ge). By the later, fuller set of those repeats, about one in nine distances between the minima, and one in seven Huang–Rhys factors, moved by 10% or more. Searching 26 crossings in all coordinates changed their barriers by about 20% of their mean, and lowered 5 by over 0.1 eV. In a small cell, VASP's HSE06 repeated 172 sums of the two relaxation energies to 0.3% of their mean in the wider gaps, and to 0.5% in the narrower. In one more it ended in another electronic state, and was 55% higher. A barrier that rests on an extended curve is rough. Searching 47 defects again, with three times the random moves, found a state that was over 0.1 eV lower at 5 of their 154 stable charges (3%), all in oxides.", "definitions": "Q is the mass-weighted distance along the straight line from the higher charge's minimum (x = 0) to the lower's (x = 1). A charge's relaxation energy is its energy at the other's structure above its own minimum. Its phonon energy is from the cell's curvature along Q about that minimum, and its Huang–Rhys factor counts the phonons in its relaxation. A barrier on the curves is the least classical energy at which the two states meet, with the carrier at its band's edge. Tunnelling or a crossing off the line can make a real activation energy far lower, and a repulsive centre's field adds to it. Marcus's is (released − λ)²/4λ, for the mean relaxation energy λ, where the two are within twofold. A capture is inverted if it releases more than the final charge's relaxation energy. Light's energies are vertical ones, between the level and that band's edge. They're given where they lie in the gap and both charges keep the carrier on the defect, and don't show that it glows. A width is at half height, for a Gaussian. It takes one vibration along the line for all those in the cell, and so is narrower than they would give wherever soft and stiff ones both take part. A cross-section is for direct capture by many phonons alone, into one final structure, and is the coefficient over √(3kT/m), with the density-of-states mass. It leaves out capture through excited or hydrogen-like states, other vibrations, Auger capture and light, so a real one can be far larger. The carrier is taken to be in its band, though many oxides trap holes by themselves. A host's atom between the sites, with an empty site beside it, has sometimes just swung aside by about 1 Å, with its bonds whole. A small v is a vacancy.", "band_gap_eV": {"HSE06": 8.11, "DD-r²SCAN": 10.15, "HISS": 9.45, "r²SCAN": 7.15}, "level_above_valence_band_eV": {"HSE06": 2.26, "DD-r²SCAN": 3.17, "HISS": 2.68, "r²SCAN": 1.68}, "distance_between_the_minima_u½Å": {"HSE06": 0.96, "DD-r²SCAN": 0.98, "HISS": 0.98, "r²SCAN": 0.94}, "longest_move_of_an_atom_Å": {"HSE06": 0.08, "DD-r²SCAN": 0.09, "HISS": 0.09, "r²SCAN": 0.08}, "part_of_each_relaxation_energy_from_ions_beyond_the_cell_eV": 0.39, "states": [{"charge": 2, "net_spin_μB": 3, "structure_in_HSE06": "One Os lies on a 6-fold site of Al, with 6 O at 1.91 to 1.96 Å.", "relaxation_energy_eV": {"HSE06": 1.04, "DD-r²SCAN": 1.11, "HISS": 1.12, "r²SCAN": 0.99}, "phonon_energy_meV": {"HSE06": 78, "DD-r²SCAN": 80, "HISS": 80, "r²SCAN": 76}, "Huang_Rhys_factor": {"HSE06": 12.0, "DD-r²SCAN": 13.0, "HISS": 13.0, "r²SCAN": 12.0}}, {"charge": 1, "net_spin_μB": 2, "structure_in_HSE06": "One Os lies on a 6-fold site of Al, with 6 O at 1.93 to 2.02 Å.", "relaxation_energy_eV": {"HSE06": 1.05, "DD-r²SCAN": 1.12, "HISS": 1.13, "r²SCAN": 1.0}, "phonon_energy_meV": {"HSE06": 78, "DD-r²SCAN": 80, "HISS": 80, "r²SCAN": 76}, "Huang_Rhys_factor": {"HSE06": 12.0, "DD-r²SCAN": 13.0, "HISS": 13.0, "r²SCAN": 12.0}}], "electron_capture": {"reaction": "Os_Al(+2) + e⁻ → Os_Al(+1)", "centre": "attractive", "energy_released_eV": {"HSE06": 5.85, "DD-r²SCAN": 6.98, "HISS": 6.76, "r²SCAN": 5.47}, "barrier_rests_on_an_extended_curve_in": "HSE06, DD-r²SCAN, HISS and r²SCAN", "barrier_on_the_curves_eV": {"HSE06": "over 2.5", "DD-r²SCAN": "over 2.5", "HISS": "over 2.5", "r²SCAN": "over 2.5"}, "Marcus's_barrier_eV": {"HSE06": "over 2.5", "DD-r²SCAN": "over 2.5", "HISS": "over 2.5", "r²SCAN": "over 2.5"}, "emitted_light_eV": {"HSE06": 4.8, "DD-r²SCAN": 5.86, "HISS": 5.64, "r²SCAN": 4.47}, "its_width_at_0_K_eV": {"HSE06": 0.71, "DD-r²SCAN": 0.74, "HISS": 0.74, "r²SCAN": 0.7}, "absorbed_light_that_frees_the_carrier_eV": {"HSE06": 6.9, "DD-r²SCAN": 8.09, "HISS": 7.88, "r²SCAN": 6.46}, "doubts_on_the_cross_section": "In HSE06 the capture releases over three times its relaxation energy, where one vibration gives far too little, and other routes usually take over. The coupling along the line is very weak, as it is where symmetry forbids it, so other vibrations, or a band just past the edge, may carry the capture. An attractive centre often captures much faster through its hydrogen-like states.", "direct_multiphonon_cross_section_at_300_K_cm²": {"HSE06": "under 1e-24", "DD-r²SCAN": "under 1e-24", "HISS": "under 1e-24", "r²SCAN": "under 1e-24"}, "in_HSE06": {"coupling_eV_per_u½Å": 0.0016, "coupling_taken_at": "Os_Al(+1)", "Sommerfeld_factor_at_300_K": 20.0}}, "hole_capture": {"reaction": "Os_Al(+1) + h⁺ → Os_Al(+2)", "centre": "repulsive", "energy_released_eV": {"HSE06": 2.26, "DD-r²SCAN": 3.17, "HISS": 2.68, "r²SCAN": 1.68}, "Marcus's_barrier_eV": {"HSE06": 0.35, "DD-r²SCAN": 0.95, "HISS": 0.54, "r²SCAN": 0.12}, "emitted_light_eV": {"HSE06": 1.22, "DD-r²SCAN": 2.06, "HISS": 1.57, "r²SCAN": 0.69}, "its_width_at_0_K_eV": {"HSE06": 0.71, "DD-r²SCAN": 0.74, "HISS": 0.74}, "absorbed_light_that_frees_the_carrier_eV": {"HSE06": 3.31, "DD-r²SCAN": 4.29, "HISS": 3.81, "r²SCAN": 2.69}, "doubts_on_the_cross_section": "The coupling is that of one of several orbitals of nearly the same energy, so the carrier's own may differ. With the coupling at Os_Al(+1) instead, HSE06 gives 4.2e-24 cm².", "direct_multiphonon_cross_section_at_300_K_cm²": {"HSE06": 5.8e-22, "DD-r²SCAN": "under 1e-24", "HISS": 4.1e-23, "r²SCAN": 1.9e-20}, "in_HSE06": {"coupling_eV_per_u½Å": 0.0064, "coupling_taken_at": "Os_Al(+2)", "Sommerfeld_factor_at_300_K": 0.0013, "coefficient_at_300_K_cm³_per_s": 4.6e-15, "cross_section_cm²": {"150 K": 6.2e-23, "450 K": 2.3e-21}, "its_activation_energy_near_300_K_eV": 0.08}}, "agreement_between_methods": {"the_level_lies": {"in the gap's lower half": "HSE06, DD-r²SCAN, HISS and r²SCAN"}, "the_lower_barrier_on_the_curves_is": {"the hole's": "HSE06, DD-r²SCAN, HISS and r²SCAN"}, "the_electron's_capture_is": {"inverted": "HSE06, DD-r²SCAN, HISS and r²SCAN"}, "the_hole's_capture_is": {"inverted": "HSE06, DD-r²SCAN, HISS and r²SCAN"}, "range_of_λ_among_the_hybrids_as_percent_of_its_mean": 7}, "atoms_in_HSE06": {"orbital_that_takes_the_carrier": "By Löwdin's projections at x = 0.5 and one k-point, which can make like atoms differ, it has 72% on Os1 (mostly d), 6% on O3 (mostly p) and 5% on O1 (mostly p), and 0% on the half of the atoms that is furthest from the defect.", "bonds_and_near_distances_that_change_most_Å_from_+2_to_+1": ["O3–Al4 2.032 → 1.941", "O3–Os1 1.910 → 1.994", "O1–Al5 2.033 → 1.953", "O1–Os1 1.910 → 1.980", "Al2–O3 2.067 → 1.999", "O1–Al3 2.067 → 2.000"], "columns": "atom | place at x = 0, in Å from the defect's middle | move to x = 1, in Å | moments at x = 0 and 1, in μB | Bader charges likewise", "nearest_atoms": ["Os1 | 0.00 0.00 0.00 | 0.01 0.01 0.01 | 2.04 1.48 | 2.45 2.07", "O1 | -0.77 1.49 0.92 | -0.02 0.08 0.02 | 0.16 0.06 | -1.41 -1.50", "O2 | 1.67 -0.08 0.92 | 0.03 -0.01 0.02 | 0.16 0.12 | -1.41 -1.48", "O3 | -0.91 -1.41 0.92 | -0.06 -0.04 0.03 | 0.16 0.05 | -1.41 -1.52", "O4 | 0.72 1.31 -1.28 | 0.01 0.03 -0.03 | 0.08 0.05 | -1.47 -1.51", "O5 | -1.49 -0.03 -1.28 | 0.01 0.01 -0.01 | 0.08 0.08 | -1.47 -1.51", "O6 | 0.77 -1.28 -1.28 | 0.00 -0.03 -0.04 | 0.08 0.03 | -1.47 -1.53", "Al1 | 0.00 0.00 -2.76 | 0.01 -0.01 0.05 | 0.01 0.01 | 2.58 2.58", "Al2 | -2.48 -1.43 -0.42 | 0.04 0.01 0.02 | 0.01 0.01 | 2.59 2.59", "Al3 | 0.00 2.87 -0.42 | -0.01 -0.04 0.01 | 0.01 0.01 | 2.59 2.59", "Al4 | -2.42 -1.39 2.28 | 0.03 0.00 -0.02 | 0.01 0.00 | 2.59 2.59", "Al5 | 0.01 2.79 2.28 | -0.02 -0.01 -0.02 | 0.01 0.01 | 2.59 2.59"]}, "curves_in_HSE06": {"columns": "x | Q in u½Å | the cell's energy in eV above its own minimum, of Os_Al(+2) | of Os_Al(+1). Brackets mark a point that the curve leaves out, as one charge's electrons are changing their state there or before it, and a dash one that wasn't obtained.", "points": ["-1.93 | -1.84 | 2.608 | –", "-1.42 | -1.37 | 1.406 | –", "-0.94 | -0.90 | 0.605 | –", "-0.46 | -0.44 | 0.143 | (1.370)", "0.00 | 0.00 | 0.000 | 0.658", "0.25 | 0.24 | 0.041 | 0.372", "0.50 | 0.48 | 0.164 | 0.166", "0.75 | 0.72 | 0.367 | 0.042", "1.00 | 0.96 | 0.650 | 0.000", "1.46 | 1.40 | 1.371 | 0.140", "1.95 | 1.87 | 2.421 | 0.600", "2.45 | 2.35 | 3.778 | 1.400", "2.98 | 2.85 | (5.185) | 2.600"]}, "host_crystal": {"primitive_cell_Å": ["-4.7596 0.0000 0.0000", "2.3798 -4.1219 0.0000", "-2.3798 1.3740 4.3321"], "supercell_matrix": [[-2, -3, -1], [0, 2, -1], [3, 0, -1]], "nearest_image_Å": 12.7, "means_over_directions_in_r²SCAN": {"optical_permittivity": 3.1, "static_permittivity": 10.1, "mean_longitudinal_optical_phonon_meV": 108}, "masses_of_one_band_and_valley_in_HSE06": {"electron": {"density_of_states": 0.38, "harmonic_mean": 0.38}, "hole": {"density_of_states": 2.1, "harmonic_mean": 0.9}}}, "run_times": ["HSE06 relaxation and search for lower electronic states in our DFT code, 3 runs (190 atoms): 19 to 72 s each on one H200.", "HSE06 in our DFT code: both charges' relaxations, the points of both curves, and the searches for lower electronic states (190 atoms): 327 s on one H100.", "HSE06 relaxation of the perfect supercell, and band edges in the primitive cell, in our DFT code (190 atoms): 22 s on one H200.", "HSE06 electron–phonon couplings with the band edges in our DFT code (190 atoms): 158 s on one H100.", "DD-r²SCAN in our DFT code: both charges' relaxations, the points of both curves, and the searches for lower electronic states (190 atoms): 385 s on one H100.", "DD-r²SCAN relaxation of the perfect supercell, and band edges in the primitive cell, in our DFT code (190 atoms): 14 s on one H200.", "HISS in our DFT code: both charges' relaxations, the points of both curves, and the searches for lower electronic states (190 atoms): 322 s on one H100.", "HISS relaxation of the perfect supercell, and band edges in the primitive cell, in our DFT code (190 atoms): 28 s on one H200.", "r²SCAN in our DFT code: both charges' relaxations, the points of both curves, and the searches for lower electronic states (190 atoms): 924 s on 32 vCPUs (Intel Xeon).", "r²SCAN relaxation of the perfect supercell, and band edges in the primitive cell, in our DFT code (190 atoms): 12 s on 32 vCPUs (AMD EPYC)."]}